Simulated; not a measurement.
{"formula": "CdPdBr5", "space_group": "C2/c", "property": "Bader charges", "method": {"name": "r²SCAN+rVV10, with Bader's analysis of the density", "program": "our DFT code", "known_error": "In our tests on over 100 crystals, our DFT code's and VASP's mean charges of an element differed by 0.01 e in the median, and by about 0.3 e at most, in perchlorates, where our DFT code's match a calculation with all the electrons."}, "notes": ["A Bader charge is not an oxidation state: in a salt it's usually smaller, and in an alloy it also counts how the atoms share the space.", "Our own script averages the atoms' charges, and gives any maximum of the density on a bond between two like atoms of a non-metal or metalloid to those atoms.", "Electrons between the atoms, as in an electride, count as an atom's unless the density has a maximum there."], "caution": "The crystal's structure or ground state is in some doubt; see the notes after the results.", "values": {"mean_charges_e": {"Cd": 1.07, "Pd": 0.63, "Br": -0.34}, "mean_basin_volumes_Å3": {"Cd": 18.5, "Pd": 15.5, "Br": 32.2}}, "structure": {"cell": {"a": 9.822, "b": 8.593, "c": 9.991, "beta": 112.34}, "sites": [["Cd", "4e", 0, 0.0661, 0.25], ["Pd", "4c", 0.25, 0.25, 0], ["Br", "4e", 0, 0.7458, 0.25], ["Br", "8f", 0.0976, 0.3151, 0.1383], ["Br", "8f", 0.2076, 0.0304, 0.5172]], "relaxed_in": "r²SCAN+rVV10", "starting_structure": "a calculated one from the Alexandria database"}, "ground_state": {"method": "r²SCAN+rVV10", "program": "our DFT code", "energy_above_hull_meV_per_atom": 47, "magnetic_order": "none"}, "notes_on_the_results": {"notes": ["The remaining notes are on the crystal's structure and ground state.", "The ground state's bands, in r²SCAN+rVV10, touch or overlap only slightly, and that functional can close a real gap."]}, "run_times": {"this_property": ["Our DFT code, r²SCAN+rVV10 single point with Bader charges (14 atoms, 240 k-points): 22 s on 16 vCPUs (Intel Xeon)."]}}